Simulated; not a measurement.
{"formula": "BaSn2", "space_group": "I4_1/amd", "property": "plasma frequency and Fermi velocity", "method": {"name": "r²SCAN", "program": "The DFT code and BoltzTraP2 26.3.1", "known_error": "In our tests on 28 metals, its plasma frequencies missed the measured ones by 13% in the median and were mostly too high, most of all in the magnets Fe and FeSn, at 1.7 and 2.6 times the measured."}, "notes": ["BoltzTraP2 interpolated the bands from 1624 irreducible k-points. The sums over the Fermi surface are at 300 K, without spin–orbit coupling. The plasma frequency is Drude's, unscreened. All electrons are taken to have one mean free path λ, which isn't calculated. Correlations that make electrons heavier are left out."], "structure": {"origin_choice": 2, "cell": {"a": 5.15, "c": 16.502}, "sites": [["Ba", "4a", 0, 0.75, 0.125], ["Sn", "8e", 0, 0.25, 0.2903]], "relaxed_in": "r²SCAN", "starting_structure": "a guess, made by putting other elements into another crystal's structure, and relaxing or resizing it with learned potentials"}, "values": {"plasma_frequency_eV": 2.92, "rms_fermi_velocity_1e5_m_per_s": 5.12, "resistivity_times_mean_free_path_1e-16_ohm_m2": 31.1, "lowest_plasma_frequency_eV": 2.35, "highest_plasma_frequency_eV": 3.16, "resistivity_times_mean_free_path_along_best_axis_1e-16_ohm_m2": 27.1, "resistivity_times_mean_free_path_along_worst_axis_1e-16_ohm_m2": 44.2}, "ground_state": {"method": "r²SCAN", "program": "dft", "energy_above_hull_meV_per_atom": 68, "magnetic_order": "none"}, "notes_on_the_results": {"notes": ["The plasma frequency is 3.16 eV in the ab plane and 2.35 along c, with a root mean square of 2.92. On their own k-mesh, these sums have 0.45 states per eV and atom at the Fermi level.", "The resistivity times λ is 27.1 × 10⁻¹⁶ Ω m² in the ab plane and 44.2 along c, with a harmonic mean of 31.1.", "The remaining notes are on the crystal's structure and ground state.", "The crystal lies 68 meV per atom above another structure of this formula, a measured one (COD 8102994) in space group P-3m1."]}, "run_times": {"this_property": ["r²SCAN single point with band energies, 2 runs (6 atoms, 243 k-points): 14 s (bands at 46 k-points) and 17 s (bands at 100 k-points) on 4 vCPUs (Intel Xeon).", "r²SCAN single point with band energies, 7 runs (6 atoms, 243 k-points): from 7 s (bands at 244 k-points) to 35 s (bands at 1,624 k-points) on 16 vCPUs (Intel Xeon), summing to 1.8 min.", "BoltzTraP2, band interpolation and Boltzmann transport, 5 runs (6 atoms, 3 bands): from 4 s (244 irreducible k-points) to 24 s (1,624 irreducible k-points) on 4 vCPUs (Intel Xeon), summing to 46 s.", "Together these used 34 vCPU-minutes."]}}